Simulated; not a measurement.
{"formula": "Ti3Cu2Zn", "space_group": "P2/m", "property": "orbital make-up of the electronic states", "method": {"name": "r²SCAN, with Löwdin's projections of the states", "program": "our DFT code", "known_error": "In our tests on 61 crystals, our DFT code and VASP agreed within 0.05 eV on a centre and 1 point on a share nine times in ten, but another choice of orbitals often changes a share by 10 to 60% of itself, and typically moves a centre by 0.1 eV, or by 0.3 for an early metal's d and 0.7 for a metal's p."}, "notes": ["Our DFT code projects the states on free atoms' orbitals, made orthogonal by Löwdin's method, and our own script averages over energy, so counts and shares are approximate.", "A shell's centre is the mean energy of the middle 80% of its filled states, over all its element's atoms, and its marks are the means around their 10% and 90% points. Its count includes its share of the bonds, so a formally empty shell has one too.", "In our tests against measurement (in arXiv:1505.05245 and arXiv:2007.11150), r²SCAN put the d states of Zn and Cd 1.6 to 3.2 eV too high.", "Energies are from the Fermi level, and states are counted down to −12 eV, or −17 for Ti 3d and Zn 3d. A shell may have gaps between its marks, so its centre is a mean and needn't be a level. Weight in a distant band can pull a mark far out, and the centre too.", "Densities of states are of both spins, and are converged to about 5%, except beside narrow peaks and in dips. Those at the Fermi level are averaged over about 0.1 eV, so beside a steep edge they take in its tail.", "The rest of the states lies in shells that aren't named, such as most elements' outer s, or in no orbital, as between the atoms. Most metals' empty p shells aren't projected on, so their neighbours' counts and shares take in part of that weight.", "The remaining notes are on the crystal's structure and ground state.", "r²SCAN can give a metal moments that are too large, or that the real one lacks, and can choose the wrong order."], "structure": {"cell": {"a": 4.677, "b": 2.846, "c": 6.75, "beta": 102.66}, "sites": [["Ti", "1a", 0, 0, 0], ["Ti", "2m", 0.2524, 0, 0.6541], ["Cu", "2n", 0.2633, 0.5, 0.3266], ["Zn", "1e", 0.5, 0.5, 0]], "relaxed_in": "r²SCAN", "starting_structure": "a calculated one from the Alexandria database"}, "values": {"filled_shells": {"Ti 3d": {"electrons_per_atom": 3.1, "centre_eV": -1.59, "lower_mark_eV": -4.2, "upper_mark_eV": -0.3}, "Cu 3d": {"electrons_per_atom": 9.6, "centre_eV": -3.45, "lower_mark_eV": -4.1, "upper_mark_eV": -2.6}, "Zn 3d": {"electrons_per_atom": 9.9, "centre_eV": -7.3, "lower_mark_eV": -7.5, "upper_mark_eV": -7.1}}, "states_at_the_fermi_level_per_eV_per_atom": 0.55, "mean_states_per_eV_per_atom_in_ranges_from_the_fermi_level": {"−1.5 to 0 eV": 0.88, "−0.3 to 0 eV": 0.62, "0 to 0.3 eV": 0.6, "0 to 1.5 eV": 0.8}, "shares_at_the_fermi_level_percent": {"Ti 3d": 76, "Cu 3d": 7, "the rest": 17}, "states_at_the_fermi_level_per_eV_per_atom_of_its_element": {"Ti 3d": 0.83, "Cu 3d": 0.11, "Zn 3d": 0.016}}, "ground_state": {"method": "r²SCAN", "program": "our DFT code", "energy_above_hull_meV_per_atom": 32, "magnetic_order": "ferromagnetic"}, "notes_on_the_results": {"notes": ["Within 1.5 eV of the Fermi level the density of states, per eV and atom and averaged over about 0.1 eV, is highest (1.06) at −0.70 eV. Within 1.5 eV of the Fermi level it is lowest (0.54) at −0.05 eV.", "The remaining notes are on the crystal's structure and ground state.", "The crystal's relaxation began in space group Cmmm with 6 atoms in the primitive cell, and didn't keep that symmetry."]}, "run_times": {"this_property": ["Our DFT code, r²SCAN single point with density of states (12 atoms, 288 k-points, 1,840-point k-mesh for the density of states, spin-polarised): 3.0 min on 16 vCPUs (Intel Xeon)."]}}